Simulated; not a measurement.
{"formula": "Ca3N2", "space_group": "R-3c", "property": "point defect", "of": {"defect": "O on N's site"}, "method": {"name": "HSE06 supercell at one k-point, with the atoms held where r²SCAN left them after a search in PBEsol, and corrected for its size", "program": "VASP 6.6.1, with our DFT code for the band gap and the permittivities, and pydefect 0.10.1 for the correction"}, "notes": ["Charges from +1 to −1 were calculated, in a supercell of 60 atoms whose images lie 10.9 Å apart. There, at one mean-value k-point, away from Γ, VASP relaxed ten defect structures with PBEsol, and then, with r²SCAN, the best at each charge that the defect held. A relaxation stops, often at its first step in the second functional, once it is predicted to gain under 4 meV more in the first or 8 meV in the second, and that gain is counted. One that runs out of steps may have up to 50 meV left. The size correction (after Kumagai and Oba) uses a static permittivity of 13 to 20 by axis.", "Only the nearest neighbours are listed, so longer bonds may be left out.", "A shallow level's depth isn't the hybrid's own, since the model takes its mass and permittivity from the study in r²SCAN.", "The remaining notes are on the crystal's structure and ground state.", "A real form can lie above another if it is made at high pressure or temperature. DFT can also misrank two forms, as r²SCAN puts rutile above anatase, and hcp Co above bcc.", "The gap in r²SCAN is typically 20 to 30% too narrow, by our tests."], "caution": "Some of these results are doubtful; see the notes after them.", "values": {"host_band_gap_eV": 1.72, "stable_charges": [1, 0], "further_charges_may_be_stable": true, "transition_levels": [{"charges": "+1/0", "above_valence_band_eV": 1.7, "below_conduction_band_eV": 0.02, "kind": "shallow donor"}]}, "structure": {"cell": {"a": 6.162, "c": 16.507}, "sites": [["Ca", "18e", 0.2991, 0, 0.25], ["N", "12c", 0, 0, 0.1461]], "relaxed_in": "r²SCAN", "starting_structure": "a calculated one from the Materials Project"}, "ground_state": {"method": "r²SCAN", "program": "our DFT code", "energy_above_hull_meV_per_atom": 17, "magnetic_order": "none"}, "notes_on_the_results": {"notes": ["VASP then ran HSE06 on two of the defect's structures and on the perfect cell, with the atoms held. Those are the states that were stable in r²SCAN or might become so, and the hybrid hasn't tested any other charge. The valence-band top is the perfect cell's highest level, moved by r²SCAN's step from its k-point to the true top, and the gap of 1.7 eV is HSE06's by our DFT code.", "As the Fermi level rises through the gap, the defect's charge goes from +1 to 0. (+1/0) is shallow: no deeper state of its electron was found, and a hydrogen-like model with a calculated band mass of 0.3 free-electron masses binds it by roughly 0.018 eV. No negative state was found to be stable in the gap.", "Counting from the valence-band top, the study from r²SCAN's energies, in the same gap, has (+1/0) shallow, about 0.018 eV from the conduction-band bottom by a hydrogen-like model.", "At a charge of +1, it has 6 Ca at 2.42 to 2.53 Å, where N had 6 Ca at 2.40 to 2.52 Å.", "In HSE06 some of the charge is in a band at a charge of 0, so that state is left out.", "At a charge of −1 the extra electrons spread widely from each of the search's usual starting structures that settled in PBEsol, whose conduction band lies too low. So four distorted starting structures were relaxed again at a k-point where that band lies 0.52 eV higher. None gave a settled structure with those electrons localised in the gap. A DX centre isn't ruled out.", "These further numbers aren't settled. A state at a charge of 0 isn't counted, since some of the charge is in a band. If it is counted, then by HSE06's own states, at +1 and 0, (+1/0) lies 0.36 eV inside the conduction band. The energy of so spread an electron depends on the cell. At its one k-point, the perfect crystal's lowest empty level lies 0.74 eV above the conduction-band bottom, and the electron gains up to 0.12 eV by exchange with itself.", "The remaining notes are on the crystal's structure and ground state.", "The crystal lies 17 meV per atom above another structure of this formula, one from the Materials Project in space group Ia-3."], "on_the_method": {"known_error": "Twenty donors' levels were 0.13 eV from measured ones on average, but the eight deeper than 0.1 eV were 0.3 off and the worst 1.2."}}, "run_times": {"this_property": ["Our DFT code, r²SCAN single point (10 atoms, 4×4×4 k-mesh): 5 s on 4 vCPUs (Intel Xeon 6975P-C).", "Our DFT code, HSE06 single point with band energies (10 atoms, 108 k-points, bands at 1 k-point): 48 s on 16 vCPUs (Intel Xeon).", "Our DFT code, r²SCAN single point with band energies (10 atoms, 100 k-points, bands at 4 k-points): 6 s on 4 vCPUs (Intel Xeon).", "Our DFT code, r²SCAN DFPT Γ-point phonons, permittivity and Born charges with their ground state (10 atoms, 5×5×5 k-mesh, further k-points of its own for the field's response): 27 s on 16 vCPUs (AMD EPYC).", "pydefect, finite-size charge corrections, 10 runs: 2 to 4 s each on 4 vCPUs, summing to 26 s.", "Its runs, timed or not, include those on the perfect crystal, and the semilocal search for the defect's structures."]}}